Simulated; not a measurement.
{"formula": "C32H30Cu2N6O6", "space_group": "P-1", "property": "effective masses", "method": {"name": "r²SCAN+rVV10 without spin–orbit coupling or phonons, as the bare bands' conductivity masses, averaged over each edge's carriers at 300 K", "program": "The DFT code and BoltzTraP2 26.3.1"}, "notes": ["A carrier's mass is the harmonic mean over directions.", "The distance to the next band is the least at one k-point, among the states within 0.1 eV of the edge.", "The moments are held in their order, which a real crystal may have lost at 300 K. Another order, even of nearly the same energy, can halve or double a heavy mass.", "Values are capped at 50 mₑ. A heavier mass is only rough, and the interpolation's noise can make it far too light.", "Coordinates of k are in the reciprocal axes of the conventional cell.", "The remaining notes are on the crystal's structure and ground state.", "r²SCAN binds monovalent Cu in oxides too weakly against divalent Cu and the metal, by about 0.1 eV for each Cu atom in our test against measurement. So it makes Cu₂O unstable against CuO and Cu, though the real one is stable.", "Without a U, the gap in r²SCAN+rVV10 of a compound with moments on an open d shell can be several times too narrow.", "r²SCAN+rVV10 can choose the wrong magnetic order, or give one to a crystal that really has none."], "caution": "Some of these results are doubtful; see the notes after them.", "values": {"electron_mass_mₑ": "over 50", "electron_masses_by_direction_mₑ": {"at 7° from [101]": "over 50", "at 9° from [110]": "over 50", "at 12° from [1−1−1]": "over 50"}, "electron_density_of_states_mass_mₑ": 19, "effective_density_of_conduction_states_at_300_K_per_cm3": 2.1e+21, "conduction_bottom_at": "zone-boundary point k = (0, 0.5, −0.5)", "distance_to_the_next_conduction_band_of_its_spin_eV": 0.43, "hole_mass_mₑ": "over 50", "hole_masses_by_direction_mₑ": {"at 9° from [111]": 36, "at 19° from b": "over 50", "at 19° from a": "over 50"}, "hole_density_of_states_mass_mₑ": 16, "effective_density_of_valence_states_at_300_K_per_cm3": 1.6e+21, "valence_top_at": "zone-boundary point k = (0, 0.5, 0)", "distance_to_the_next_valence_band_of_its_spin_eV": 0.4}, "structure": {"cell": {"a": 7.024, "b": 10.756, "c": 11.129, "alpha": 115.36, "beta": 102.85, "gamma": 96.34}, "sites": [["N", "2i", 0.1003, 0.2666, 0.9266], ["N", "2i", 0.1203, 0.4676, 0.8613], ["N", "2i", 0.3737, 0.3925, 0.1626], ["H", "1a", 0, 0, 0], ["H", "1h", 0.5, 0.5, 0.5], ["H", "2i", 0.0276, 0.866, 0.2881], ["H", "2i", 0.084, 0.6733, 0.7049], ["H", "2i", 0.1273, 0.0906, 0.3597], ["H", "2i", 0.1748, 0.5453, 0.48], ["H", "2i", 0.2006, 0.7957, 0.2], ["H", "2i", 0.1906, 0.9709, 0.5105], ["H", "2i", 0.2118, 0.2463, 0.2046], ["H", "2i", 0.2413, 0.7514, 0.437], ["H", "2i", 0.2666, 0.671, 0.9253], ["H", "2i", 0.2769, 0.3423, 0.4594], ["H", "2i", 0.3527, 0.0459, 0.0842], ["H", "2i", 0.398, 0.1099, 0.7564], ["H", "2i", 0.4517, 0.8047, 0.7927], ["H", "2i", 0.491, 0.1456, 0.0263], ["Cu", "2i", 0.2796, 0.4475, 0.0213], ["C", "2i", 0.0185, 0.65, 0.2363], ["C", "2i", 0.0466, 0.7717, 0.2038], ["C", "2i", 0.0518, 0.5804, 0.719], ["C", "2i", 0.0905, 0.541, 0.3835], ["C", "2i", 0.1112, 0.1871, 0.9872], ["C", "2i", 0.1276, 0.6568, 0.3603], ["C", "2i", 0.1534, 0.5808, 0.8408], ["C", "2i", 0.2189, 0.1489, 0.4679], ["C", "2i", 0.2555, 0.0826, 0.5518], ["C", "2i", 0.2786, 0.2472, 0.1246], ["C", "2i", 0.3042, 0.2914, 0.5247], ["C", "2i", 0.3711, 0.1594, 0.6893], ["C", "2i", 0.4279, 0.1521, 0.1094], ["C", "2i", 0.4274, 0.373, 0.6631], ["C", "2i", 0.4578, 0.3058, 0.7502], ["C", "2i", 0.4801, 0.4783, 0.2925], ["O", "2i", 0.0068, 0.9357, 0.0656], ["O", "2i", 0.4405, 0.6318, 0.1171], ["O", "2i", 0.4948, 0.5692, 0.6168]], "relaxed_in": "r²SCAN+rVV10", "starting_structure": "a measured one from the Crystallography Open Database"}, "ground_state": {"method": "r²SCAN+rVV10", "program": "dft", "energy_above_hull_meV_per_atom": 196, "magnetic_order": "antiferromagnetic"}, "notes_on_the_results": {"notes": ["Electrons, whose edge lies at the zone-boundary point k = (0, 0.5, −0.5): 150 mₑ at 7° from [101], 540 at 9° from [110] and 1700 at 12° from [1−1−1], with a harmonic mean of 330. Their density-of-states mass, with all bands and valleys, is 18.9 mₑ. At the edge's own wavevector, the next band of its spin lies 0.54 eV higher. Among the states within 0.1 eV of the edge, that vertical distance falls to about 0.43 eV.", "Holes, whose edge lies at the zone-boundary point k = (0, 0.5, 0): 36.1 mₑ at 9° from [111], 200 at 19° from b and 2100 at 19° from a, with a harmonic mean of 90. Their density-of-states mass, with all bands and valleys, is 15.7 mₑ. At the edge's own wavevector, the next band of its spin lies 0.43 eV lower. Among the states within 0.1 eV of the edge, that vertical distance falls to about 0.40 eV.", "HSE06 puts the conduction bottom at Γ, so the electrons' masses may differ from these.", "HSE06 puts the valence top at zone-boundary point k = (0.5, 0, −0.5), so the holes' masses may differ from these.", "The gap of these bands, 1.83 eV, is well under HSE06's, 3.52, but HSE06 can overstate the gaps of such compounds, so either may be the nearer.", "The remaining notes are on the crystal's structure and ground state.", "Its volume ends 6% smaller than in the measured structure from which it began. The calculation leaves out thermal and zero-point expansion."], "on_the_method": {"known_error": "We have no test on magnets or on bands as narrow as its electrons' and holes', whose masses depend strongly on the functional, and whose real carriers often hop as small polarons."}}, "run_times": {"this_property": ["r²SCAN+rVV10 single point with band energies, 5 runs (76 atoms, 60 k-points, spin-polarised): from 1.8 min (bands at 1 k-point) to 9.0 min (bands at 320 k-points) on 16 vCPUs, summing to 24 min.", "BoltzTraP2, band interpolation and Boltzmann transport (76 atoms, 8 bands, 50 irreducible k-points): 3 s on 4 vCPUs (AMD EPYC).", "Together these used 6.3 vCPU-hours."]}}